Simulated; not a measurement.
{"formula": "CoGeIrO6", "space_group": "P-31c", "property": "magnetic ground state among collinear orders", "method": {"name": "r²SCAN+U (U = 2.3 eV on Co)", "program": "dft", "known_error": "On oxides and halides with a U in our tests, it told rightly whether a magnet has a net moment or is an antiferromagnet in 158 of 184, missed measured ordered moments by 0.3 μB on average, and gave an order to 10 of 11 that really have none. Its competing phases and elements may have used any of our builds. Put on one zero, their energies agreed within 0.13 meV per atom in nine of ten, but about one magnetic run in fifty ended in another state."}, "notes": ["The moments are spins alone, and a site's is that within a sphere whose radius is about 0.4 of its atom's shortest bond. That holds only a third to three quarters of a 4d or 5d ion's spin.", "The values with spin–orbit coupling rest on a further run, with no atom moved and the spins started along c. All the others leave it out.", "The magnetic orders were compared without spin–orbit coupling, which is strong on Ir, and can change which is lowest."], "caution": "Some of these results are doubtful; see the notes after them.", "structure": {"cell": {"a": 4.986, "c": 8.716}, "sites": [["Co", "2b", 0, 0, 0], ["Ge", "2c", "1/3", "2/3", 0.25], ["Ir", "2d", "2/3", "1/3", 0.25], ["O", "12i", 0.0059, 0.3561, 0.1329]], "relaxed_in": "r²SCAN+U (U = 2.3 eV on Co)", "starting_structure": "a calculated one from the Alexandria database"}, "values": {"magnetic_order": "antiferromagnetic", "kind_of_order_is_decided_in_this_method": false, "net_moment_μB_per_formula_unit": 0.0, "site_moments_μB": {"Co": [2.61, -2.61], "Ir": [0.95, -0.95], "O": [0.16, -0.16, 0.12, -0.12]}, "with_spin_orbit": {"sizes_of_spin_moments_μB": {"Co": 2.61, "Ir": 0.87, "O": 0.13}}, "without_it_on_the_same_k_points": {"sizes_of_spin_moments_μB": {"Co": 2.61, "Ir": 0.95, "O": 0.14}}, "list_of_orders": [{"order": "the ground state's order (spins opposed in 2/3 of the Co–Ir pairs at 3.60 Å and 2/3 of the Ir–Ir pairs at 5.18 Å)", "energy_meV_per_magnetic_atom": -102}, {"order": "spins opposed in half of the Co–Ir pairs at 3.60 Å and 2/3 of the Ir–Ir pairs at 5.18 Å", "energy_meV_per_magnetic_atom": -94}, {"order": "spins opposed in half of the Co–Ir pairs at 3.60 Å and 1/3 of the Ir–Ir pairs at 5.18 Å", "energy_meV_per_magnetic_atom": -93}, {"order": "Co opposed to Ir (spins opposed in all of the Co–Ir pairs at 3.60 Å and none of the Ir–Ir pairs at 5.18 Å)", "energy_meV_per_magnetic_atom": -62}, {"order": "parallel spins (0.4 μB on Ir)", "energy_meV_per_magnetic_atom": 0}]}, "ground_state": {"method": "r²SCAN+U", "program": "dft", "energy_above_hull_meV_per_atom": 89}, "notes_on_the_results": {"notes": ["By their coarse meshes of k-points, the list's energies can be several meV off.", "The magnetic order is undecided, since the states that were compared may fill their orbitals differently. The values are for the one that ends lowest. Spins are opposed in 2/3 of the Co–Ir pairs at 3.61 Å and in none of the Co–Co pairs at 4.36 Å. The spins form alternating (110) layers, 2.5 Å apart.", "This is the lowest state found from 16 collinear starts. The list's distances and energies, per Co or Ir atom, are from rougher runs with fewer k-points, on the structure to which parallel spins first relaxed. With the two compared states relaxed and with the full k-points, this state lies 100 meV per Co or Ir atom below parallel spins. The list leaves out further states, from −85 up.", "The starting structure's symmetry leaves electrons in a partly filled degenerate level, which this order's lower symmetry splits. Parallel spins weren't found with it split alike, so the difference between the two isn't a coupling of spins alone.", "In its magnetic order, a distortion strains the crystal by up to 0.3%, which is averaged out in the structure that is given.", "The electrons with a U may settle in several states, and this is the lowest that a search found in this cell.", "The ground state's band edges weren't searched for again with spin–orbit coupling, so its gap with that may be too wide.", "The crystal has moments on Ir, which has no U, and in our tests on such compounds so narrow a gap in r²SCAN+U was typically a seventh of HSE06's."]}}